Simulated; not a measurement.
{"formula": "BaF2", "space_group": "Pnma", "property": "spin–orbit splittings at the band edges", "method": {"name": "r²SCAN with spin–orbit coupling", "program": "dft", "known_error": "In our tests on 11 semiconductors with no atom heavier than tellurium, r²SCAN's split-off energies were typically 5% under the measured ones (in Carrier and Wei, arXiv:cond-mat/0403409), while its gaps are usually too narrow, and its spin splittings have had only one test against measurement (Sakano et al., arXiv:1205.3005)."}, "notes": ["The bands, and so the gap, were made self-consistent with spin–orbit coupling, with no atom moved.", "The crystal has an inversion, which with time reversal keeps every level twofold, so no band's spins are split.", "The remaining notes are on the crystal's structure and ground state.", "A real form can lie above another if it is made at high pressure or temperature. DFT can also misrank two forms, as r²SCAN puts rutile above anatase, and hcp Co above bcc.", "The gap of a halide in r²SCAN is typically 25 to 35% too narrow, by our tests."], "caution": "Some of these results are doubtful; see the notes after them.", "values": {"r²SCAN_gap_without_the_coupling_eV": 7.75, "r²SCAN_gap_with_the_coupling_eV": 7.72, "valence_top_at": "Γ", "conduction_bottom_at": "Γ", "valence_spin_splitting_meV": 0, "valence_spin_splitting_coefficient_α_eV_Å": 0, "conduction_spin_splitting_meV": 0, "conduction_spin_splitting_coefficient_α_eV_Å": 0}, "measured": ["Measured on BaF2 (phase not stated): band gap 10.75 eV (4.2 K, direct, from n = 1, 2 exciton series extrapolation, exciton series in ε2).", "Measured on BaF2 (Fm-3m): band gap 10.59 eV.", "Measured on BaF2 (Fm-3m): band gap 10.5 eV."], "structure": {"cell": {"a": 6.692, "b": 4.042, "c": 7.929}, "sites": [["Ba", "4c", 0.2492, 0.25, 0.1161], ["F", "4c", 0.3578, 0.25, 0.4308], ["F", "4c", 0.4699, 0.25, 0.8305]], "relaxed_in": "r²SCAN", "starting_structure": "a calculated one from the Materials Project"}, "ground_state": {"method": "r²SCAN", "program": "dft", "energy_above_hull_meV_per_atom": 20, "magnetic_order": "none"}, "notes_on_the_results": {"notes": ["Without the coupling, the valence edge at Γ has three levels within 60 meV. With it, the second pair of levels there lies 44 meV lower than the first, and the third 168 meV lower. The closest fit to one threefold level has a split-off energy of 139 meV. That doesn't count as a value, since without the coupling another level lies only 121 meV beyond them, and may be among those pairs.", "Without the coupling, the conduction edge isn't a threefold level that lies clear of the other bands, so it gets no split-off energy.", "The remaining notes are on the crystal's structure and ground state.", "The crystal lies 20 meV per atom above another structure of this formula, a measured one (COD 9009004) in space group Fm-3m."]}, "run_times": {"this_property": ["r²SCAN+SOC single point with band energies (12 atoms, 54 k-points, with a search for the band edges over many further k-points): 13 s on 16 vCPUs (AMD EPYC)."]}}